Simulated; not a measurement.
{"formula": "Rh2PtSb", "space_group": "P4/mmm", "property": "orbital make-up of the electronic states", "method": {"name": "r²SCAN, with Löwdin's projections of the states", "program": "our DFT code", "known_error": "In our tests on 61 crystals, our DFT code and VASP agreed within 0.05 eV on a centre and 1 point on a share nine times in ten, but another choice of orbitals often changes a share by 10 to 60% of itself, and typically moves a centre by 0.1 eV, or by 0.3 for an early metal's d and 0.7 for a metal's p."}, "notes": ["Our DFT code projects the states on free atoms' orbitals, made orthogonal by Löwdin's method, and our own script averages over energy, so counts and shares are approximate.", "A shell's centre is the mean energy of the middle 80% of its filled states, over all its element's atoms, and its marks are the means around their 10% and 90% points. Its count includes its share of the bonds, so a formally empty shell has one too.", "Energies are from the Fermi level, and states are counted down to −12 eV, or −17 for Sb 5s and Sb 5p. A shell may have gaps between its marks, so its centre is a mean and needn't be a level. Weight in a distant band can pull a mark far out, and the centre too.", "Densities of states are of both spins, and are converged to about 5%, except beside narrow peaks and in dips. Those at the Fermi level are averaged over about 0.1 eV, so beside a steep edge they take in its tail.", "The rest of the states lies in shells that aren't named, such as most elements' outer s, or in no orbital, as between the atoms. Most metals' empty p shells aren't projected on, so their neighbours' counts and shares take in part of that weight.", "These states are calculated without spin–orbit coupling, which would split Pt 5d and Sb 5p."], "values": {"filled_shells": {"Rh 4d": {"electrons_per_atom": 8.4, "centre_eV": -2.7, "lower_mark_eV": -5.5, "upper_mark_eV": -0.9}, "Pt 5d": {"electrons_per_atom": 9.0, "centre_eV": -3.82, "lower_mark_eV": -5.9, "upper_mark_eV": -1.4}, "Sb 5s": {"electrons_per_atom": 1.6, "centre_eV": -10.46, "lower_mark_eV": -12.2, "upper_mark_eV": -2.0}, "Sb 5p": {"electrons_per_atom": 3.0, "centre_eV": -5.6, "lower_mark_eV": -7.4, "upper_mark_eV": -2.6}}, "states_at_the_fermi_level_per_eV_per_atom": 0.66, "mean_states_per_eV_per_atom_in_ranges_from_the_fermi_level": {"−1.5 to 0 eV": 0.99, "−0.3 to 0 eV": 0.51, "0 to 0.3 eV": 0.63, "0 to 1.5 eV": 0.64}, "shares_at_the_fermi_level_percent": {"Rh 4d": 74, "Pt 5d": 23, "Sb 5p": 1, "the rest": 2}, "states_at_the_fermi_level_per_eV_per_atom_of_its_element": {"Rh 4d": 0.98, "Pt 5d": 0.61, "Sb 5s": 0.002, "Sb 5p": 0.025}}, "structure": {"cell": {"a": 4.004, "c": 3.874}, "sites": [["Rh", "2e", 0, 0.5, 0.5], ["Pt", "1a", 0, 0, 0], ["Sb", "1c", 0.5, 0.5, 0]], "relaxed_in": "r²SCAN", "starting_structure": "a calculated one from the Alexandria database"}, "ground_state": {"method": "r²SCAN", "program": "our DFT code", "energy_above_hull_meV_per_atom": 14, "magnetic_order": "none"}, "notes_on_the_results": {"notes": ["Within 1.5 eV of the Fermi level the density of states, per eV and atom and averaged over about 0.1 eV, is highest (1.95) at −1.25 eV. It stays above half of that from −2.33 to −0.78 eV, which reaches beyond those 1.5 eV. Within 1.5 eV of the Fermi level it is lowest (0.36) at −0.40 eV."]}, "run_times": {"this_property": ["Our DFT code, r²SCAN single point with density of states (4 atoms, 9×9×9 k-mesh, 4,352-point k-mesh for the density of states): 17 s on 4 vCPUs (AMD EPYC)."]}}